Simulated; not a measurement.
{"formula": "Gd2IrO6", "space_group": "P2_12_12_1", "property": "surface energy and band edges", "of": {"face": "(0 0 1)", "termination": "O, with O at 0.55 Å, O at 0.80 Å and Ir at 1.15 Å beneath it as cut"}, "method": {"name": "r²SCAN on a slab, with HSE06 for the band edges that are marked so", "program": "dft", "known_error": "Magnets with a gap are untested, and on ten faces of other crystals ionisation energies were on average 0.8 eV too low in r²SCAN and 0.4 eV off in HSE06, and up to 1.7 and 1.1 too low."}, "notes": ["The slab was started in the crystal's magnetic order, and no other was tried at the face.", "The band edges are the crystal's own, and leave out the face's states in the gap.", "The moments are sizes, for each element's outermost atoms, however deep those lie. Each is within a sphere whose radius is about 0.4 of its atom's shortest bond, so a change in that bond at the face changes the value by that alone.", "The cut isn't flat, but goes round some atoms.", "The cut breaks 8.2 Gd–O (2.31 to 2.32 Å) and 4.1 Ir–O (1.88 Å) bonds per nm², for the two new faces together.", "The slab's atoms weren't shaken in DFT, so any distortion that orders the orbitals at the face may have been missed. In our tests with a U on six faces whose ions have a choice of orbitals, shaking lowered two surface energies, by 12 and 23%.", "The slab is bare and stoichiometric. A learned potential (PET-OMat, with Tb for Gd) chose its cut and starting positions, from which r²SCAN relaxed it, with its middle held. A reconstruction may have been missed.", "The remaining notes are on the crystal's structure and ground state.", "With spin–orbit coupling a gap in r²SCAN is usually too narrow, so it needn't be nearer the real one than the gap without.", "The magnetic orders were compared without spin–orbit coupling, which is strong on Ir, and can change which is lowest.", "r²SCAN can choose the wrong magnetic order, or give one to a crystal that really has none."], "caution": "Some of these results are doubtful; see the notes after them.", "structure": {"cell": {"a": 5.303, "b": 9.189, "c": 9.9}, "sites": [["Gd", "4a", 0.0232, 0.1022, 0.4652], ["Gd", "4a", 0.0379, 0.2183, 0.8689], ["Ir", "4a", 0.0447, 0.4962, 0.3534], ["O", "4a", 0.0703, 0.8477, 0.0232], ["O", "4a", 0.1597, 0.941, 0.2928], ["O", "4a", 0.1763, 0.6338, 0.8185], ["O", "4a", 0.1846, 0.6404, 0.2374], ["O", "4a", 0.2303, 0.1122, 0.0705], ["O", "4a", 0.2499, 0.589, 0.4956]], "relaxed_in": "r²SCAN", "starting_structure": "a guess, made by putting other elements into another crystal's structure, and relaxing or resizing it with learned potentials", "slab": {"atoms": 216, "thickness_A": 29.7, "surface_cell": {"a": 9.19, "b": 10.61, "gamma": 90.0}}}, "values": {"surface_energy_J_per_m2": 1.32, "ionisation_energy_eV": 6.66, "electron_affinity_eV": 5.64, "ionisation_energy_hse06_eV": 7.7, "electron_affinity_hse06_eV": 5.48, "gap_at_face_eV": 0.34, "filled_surface_states_above_valence_top_eV": 0.69, "tensile_surface_stress_averaged_over_directions_N_per_m": -0.1, "outer_atoms_move_out_from_slab_middle_A": {"O": 0.4}, "moment_within_spheres_of_topmost_atoms_μB": {"Ir": 0.27, "Gd": 6.74}, "their_moment_within_spheres_in_the_crystal_μB": {"Ir": 1.09, "Gd": 6.86}}, "ground_state": {"method": "r²SCAN", "program": "dft", "energy_above_hull_meV_per_atom": 0, "magnetic_order": "antiferromagnetic"}, "notes_on_the_results": {"notes": ["Relaxing moves O atoms by up to 1.5 Å, so the values are of a face that has rearranged, and may no longer end as it was cut.", "The values leave out spin–orbit coupling, which takes the crystal's gap from 1.02 to 0.81 eV, and can move both band edges.", "Another cut of this face, which the learned potential puts about as low or lower, wasn't calculated to the end or failed a check.", "The remaining notes are on the crystal's structure and ground state.", "The ground state's band edges weren't searched for again with spin–orbit coupling, so its gap with that may be too wide.", "Without a U, the gap in r²SCAN of a compound with moments on an open d shell can be several times too narrow."]}, "run_times": {"this_property": ["The learned potential PET-OMat, first guess at the structure, which DFT may not use (72 atoms): 13 s on 4 vCPUs (AMD EPYC).", "The learned potential PET-OMat, screening and relaxations of candidate slabs, 6 runs: from 9 s (at most 96 atoms) to 9.4 min (at most 200 atoms, 5 faces) on 16 vCPUs, summing to 22 min.", "r²SCAN relaxation in a fixed cell, 5 runs (144 atoms, 4 k-points, spin-polarised, cell with vacuum): from 4.8 min (8 steps) to 26 min (11 steps) on 16 vCPUs, summing to 66 min.", "r²SCAN relaxation in a fixed cell, 5 runs (216 atoms, spin-polarised, cell with vacuum): from 11 min (6 k-points, 7 steps) to 33 min (9 k-points, 8 steps) on 32 vCPUs (Intel Xeon), summing to 94 min.", "r²SCAN single point, 16 runs (spin-polarised): from 2.4 min (144 atoms, 4 k-points, cell with vacuum) to 18 min (216 atoms, 9 k-points, cell with vacuum) on 16 vCPUs, summing to 2.2 h.", "r²SCAN single point, 2 runs (216 atoms, 12 k-points, spin-polarised, cell with vacuum): 15 to 20 min each on 32 vCPUs (Intel Xeon).", "r²SCAN single point with band energies, 4 runs (spin-polarised): from 72 s (72 atoms, 8 k-points, bands at 1 k-point) to 54 min (216 atoms, 6 k-points, bands at 12 k-points, cell with vacuum) on 16 vCPUs (Intel Xeon), summing to 1.9 h.", "r²SCAN single point with band energies, 2 runs (216 atoms, 12 k-points, bands at 14 k-points, spin-polarised, cell with vacuum): 22 to 23 min each on 32 vCPUs (Intel Xeon).", "HSE06 single point with band energies (72 atoms, 4 k-points, bands at 3 k-points, spin-polarised): 3.5 min on 32 vCPUs (AMD EPYC).", "HSE06 single point, out of memory, 2 runs (144 atoms, 4 k-points, spin-polarised, cell with vacuum): 1.9 to 2.5 min each on 16 vCPUs (Intel Xeon).", "HSE06 single point, 3 runs (144 atoms, 4 k-points, spin-polarised, cell with vacuum): 17 to 20 min each on 32 vCPUs (Intel Xeon), summing to 54 min.", "Together these used 215 vCPU-hours.", "These runs were for 5 cuts of its faces together."]}}